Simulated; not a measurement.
{"material": "amorphous SiO₂/largely crystalline HfO₂ with an oxide layer of 50% Al and 50% Y", "family": "dipole layers between amorphous silica and largely crystalline hafnia", "design": {"dopant": "Y", "codopant": "Al", "share": 50}, "added_cations_1e14_per_cm2": {"Al": 3.63, "Y": 3.63}, "method": "Learned potentials made this structure. NEP89 quenched the two films, and PET-MAD relaxed them, and then, with every mass set to 25 u, melted the middle of the stack at 5000 K, held it at 3200 K for 4.5 ps, cooled it to 1400 K in 9 ps and then to 100 K, and relaxed it. r²SCAN at 500 eV (PAW, Γ point, dipole correction) then relaxed it for up to 12 steps, towards 0.12 eV/Å. Atoms tagged 0 stayed where the potentials put them, and those tagged 2 moved as one body. The undoped stacks' and crystalline oxides' values were calculated beforehand in the DFT code, with the same PAW files. A threshold shift is the vacuum step of a blank, which is the same stack with a layer of HfO₂, less this stack's.", "check_against_measurements": "This method missed its check: for six elements, differences between mean shifts were 0.32 V off, where 0.25 was allowed and predicting no change gives 0.44. That supports a large change's direction, and not its size. The other quantities are unchecked. Measured with Al alone, in other stacks: +40 mV for each 10¹⁴/cm² (Suarez-Segovia et al., IEEE Electron Device Letters), and +0.12 V for 0.56 nm of its oxide (Zheng et al., IEEE Transactions on Electron Devices, 2022). Measured with Y alone, in other stacks: −0.14 V for 0.1 nm of its oxide, and −0.22 V for 0.7 nm (Zheng et al., IEEE Transactions on Electron Devices, 2022).", "limits": "There is no silicon channel, gate metal or fixed charge, and the layer was put at the interface by hand. The potentials have no explicit long-range electrostatics. PET-MAD's energies favour large dipoles more than r²SCAN's do, so it probably exaggerates differences between layers. The slab's free faces can set its gap. The melt's height is fixed by an assumed volume for each oxide, which the added thickness mostly repeats.", "note": "This is one small glass. Its step scatters from glass to glass by 0.6 to 1.2 V, depending on the layer, so only the mean of many is a prediction. A state's shares are as the DFT code divides it among the atoms, and another division would give other shares.", "zero_of_the_shifts": "The blank only adds HfO₂ to HfO₂, which should shift nothing, yet its vacuum step lies 0.26 ± 0.05 V from that of the stack with no layer, for an unknown cause. So the zero of these shifts is unsure by about that much, and those from the blank were mostly more negative than the measured ones. This layer's mean shift is negative from the blank and positive from the stack with no layer, so the calculation doesn't show which way it moves a threshold.", "threshold_shift_of_all_cells_V": {"mean": -0.181, "standard_error": 0.07, "cells": 128, "mean_from_the_stack_with_no_layer": 0.084}, "r2SCAN": {"vacuum_step_hafnia_less_silica_eV": -1.531, "slab_gap_eV": 4.16, "highest_filled_state_shares": {"Si": 0.01, "O": 0.93, "Hf": 0.01, "Y": 0.04, "Al": 0.02}, "lowest_empty_state_shares": {"Si": 0.0, "O": 0.4, "Hf": 0.6, "Y": 0.0, "Al": 0.0}, "threshold_shift_V": 0.158, "largest_force_left_eV_per_angstrom": 0.091, "dopants": {"Al": {"effective_coordination_number": 4.09, "oxygen_bond_angstrom": 1.787, "share_of_its_oxygens_on_Si": 0.29, "share_of_its_oxygens_on_Hf": 0.59}, "Y": {"effective_coordination_number": 4.73, "oxygen_bond_angstrom": 2.235, "share_of_its_oxygens_on_Si": 0.42, "share_of_its_oxygens_on_Hf": 0.47}}, "Si_O_Si_bridges": 44, "oxygens_on_one_Si": 9, "O_O_bonds": 0}, "structure_from_the_learned_potentials": {"cell_angstrom": [10.5, 10.5, 29.0], "elements": "Si Si Si O Si O Si O O O O Si Si Si Si O O Si O Si Si O O Si O Si O O Si O O Si O Si O Si Si O Si Si Si O O O O O O O O Si O O O O Si O O O O O O O O O O O O O O O O O O Hf Hf O O O O O O O O O Hf O O O O O O O O Hf O O O Hf O Hf O O Hf O Hf Hf Hf O O O Hf O O Hf Hf O O Hf O O Hf Hf O O O Hf Hf O O Hf Hf O Hf O O O O Hf Hf O O Hf O O O O Y O O O Al Al O O O O Y Y O Al Y O O Al", "tags": "10111100011101110101110110100110100001000111000001010100100100000101011121111211211122212221211122121122112222222211222211212111121121211212122111111111111111111111", "positions_angstrom": [[2.766, 7.111, 11.689], [4.583, 10.281, 6.322], [6.301, 4.878, 12.368], [0.818, 1.252, 10.702], [0.353, 8.801, 12.002], [8.351, 4.025, 10.266], [7.96, 3.932, 8.708], [3.571, 0.845, 5.564], [2.392, 4.998, 7.826], [8.276, 1.604, 15.16], [5.834, 6.898, 9.839], [7.02, 7.342, 10.868], [2.43, 1.911, 6.081], [2.288, 1.516, 11.226], [4.712, 2.827, 10.752], [3.216, 0.593, 10.153], [4.439, 0.126, 7.925], [0.269, 6.093, 13.223], [9.932, 1.533, 7.581], [8.977, 3.97, 11.744], [9.762, 1.126, 11.443], [4.186, 7.575, 12.256], [4.771, 2.489, 9.103], [2.127, 1.027, 14.366], [5.42, 4.235, 11.159], [3.667, 1.329, 8.727], [2.895, 6.572, 10.121], [2.744, 3.464, 5.653], [8.448, 7.494, 6.879], [10.287, 7.687, 13.118], [2.319, 8.598, 19.384], [3.612, 7.319, 6.61], [1.814, 6.102, 12.667], [7.721, 10.218, 6.141], [0.664, 5.128, 5.961], [2.115, 6.365, 8.658], [6.062, 6.389, 8.348], [9.943, 2.731, 11.921], [2.249, 4.91, 6.202], [8.604, 1.15, 8.434], [9.87, 1.815, 5.977], [3.078, 2.944, 11.06], [10.238, 8.557, 10.539], [8.441, 6.817, 10.243], [9.361, 3.34, 5.64], [0.924, 1.578, 5.512], [7.606, 2.42, 8.25], [9.434, 7.773, 8.157], [8.337, 8.736, 5.839], [9.837, 7.309, 9.6], [4.711, 6.505, 7.488], [2.546, 1.068, 12.775], [7.852, 10.403, 7.754], [8.512, 0.964, 12.672], [9.651, 4.77, 6.383], [9.295, 4.494, 7.956], [0.584, 6.318, 9.298], [6.132, 10.405, 5.796], [3.072, 6.178, 5.553], [7.584, 3.829, 12.654], [4.128, 8.732, 6.023], [7.008, 7.414, 7.573], [8.808, 6.131, 6.049], [6.715, 4.896, 8.338], [2.352, 7.602, 7.619], [10.456, 10.294, 12.457], [8.712, 0.802, 5.398], [1.938, 8.555, 11.787], [2.51, 1.845, 7.708], [8.919, 0.92, 10.022], [6.917, 6.323, 12.125], [9.828, 5.254, 12.216], [8.655, 1.64, 23.529], [8.945, 6.855, 19.251], [7.282, 1.462, 16.864], [6.913, 7.708, 14.869], [6.95, 3.01, 18.317], [8.625, 3.391, 21.575], [1.813, 2.003, 18.98], [5.701, 10.26, 13.747], [0.97, 8.626, 23.602], [4.922, 8.434, 19.93], [4.425, 6.488, 17.793], [10.285, 5.728, 14.776], [4.779, 5.128, 22.059], [8.658, 8.633, 23.538], [8.622, 10.38, 21.583], [1.224, 4.154, 16.572], [5.899, 3.382, 21.762], [3.409, 1.633, 23.541], [8.628, 6.891, 21.573], [4.218, 1.606, 19.902], [0.655, 6.885, 21.773], [8.699, 3.571, 19.362], [0.552, 1.377, 14.71], [3.867, 4.862, 15.543], [3.41, 8.624, 23.529], [7.369, 6.882, 23.155], [2.286, 5.3, 18.997], [10.035, 5.137, 22.06], [1.928, 7.27, 16.524], [7.485, 5.363, 19.317], [7.363, 3.386, 23.155], [3.376, 6.862, 21.581], [8.862, 10.405, 19.392], [3.405, 6.992, 19.538], [10.035, 8.632, 22.072], [3.369, 10.385, 21.584], [3.37, 3.373, 21.575], [3.408, 5.12, 23.535], [10.035, 1.634, 22.067], [0.968, 1.635, 23.597], [0.965, 5.134, 23.593], [7.366, 10.384, 23.163], [2.746, 9.074, 16.488], [4.668, 5.008, 19.964], [0.647, 3.384, 21.776], [2.12, 10.38, 23.172], [6.219, 8.63, 23.587], [0.648, 10.382, 21.789], [3.194, 3.334, 19.505], [2.622, 5.495, 16.982], [6.214, 5.133, 23.584], [2.449, 10.002, 14.803], [8.655, 5.141, 23.526], [5.881, 4.816, 18.268], [5.956, 9.26, 18.406], [6.48, 10.101, 16.511], [4.118, 3.577, 17.683], [2.118, 6.876, 23.166], [5.409, 6.282, 15.241], [1.585, 10.403, 17.534], [4.778, 1.634, 22.065], [9.798, 8.652, 19.897], [6.216, 1.639, 23.588], [9.597, 1.719, 19.943], [6.935, 0.313, 19.046], [4.786, 8.628, 22.062], [2.798, 0.102, 19.271], [5.894, 10.383, 21.778], [9.437, 3.573, 17.452], [2.119, 3.38, 23.164], [5.901, 6.878, 21.764], [9.915, 5.112, 19.924], [6.57, 5.445, 16.519], [5.565, 4.927, 13.767], [4.896, 9.674, 11.838], [7.617, 8.172, 18.427], [5.781, 2.354, 15.666], [2.948, 2.065, 15.311], [10.158, 4.941, 16.533], [9.472, 0.568, 14.208], [9.606, 6.432, 17.337], [6.764, 8.86, 11.252], [4.089, 10.0, 17.828], [9.438, 9.594, 15.09], [9.03, 7.683, 15.423], [6.661, 1.782, 13.547], [9.126, 0.726, 17.587], [5.936, 9.188, 15.086], [0.543, 1.849, 17.061], [5.372, 1.639, 11.655], [4.525, 8.22, 15.618], [4.218, 3.107, 15.909]]}, "structure_after_r2SCAN": {"cell_angstrom": [10.5, 10.5, 29.0], "elements": "Si Si Si O Si O Si O O O O Si Si Si Si O O Si O Si Si O O Si O Si O O Si O O Si O Si O Si Si O Si Si Si O O O O O O O O Si O O O O Si O O O O O O O O O O O O O O O O O O Hf Hf O O O O O O O O O Hf O O O O O O O O Hf O O O Hf O Hf O O Hf O Hf Hf Hf O O O Hf O O Hf Hf O O Hf O O Hf Hf O O O Hf Hf O O Hf Hf O Hf O O O O Hf Hf O O Hf O O O O Y O O O Al Al O O O O Y Y O Al Y O O Al", "tags": "10111100011101110101110110100110100001000111000001010100100100000101011121111211211122212221211122121122112222222211222211212111121121211212122111111111111111111111", "positions_angstrom": [[2.816, 7.066, 11.642], [4.583, 10.281, 6.322], [6.344, 4.848, 12.341], [0.839, 1.22, 10.69], [0.377, 8.729, 11.952], [8.346, 3.949, 10.258], [7.96, 3.932, 8.708], [3.571, 0.845, 5.564], [2.392, 4.998, 7.826], [8.336, 1.505, 14.979], [5.833, 6.892, 9.84], [7.057, 7.301, 10.84], [2.43, 1.911, 6.081], [2.312, 1.453, 11.211], [4.727, 2.81, 10.739], [3.224, 0.554, 10.121], [4.439, 0.126, 7.925], [0.327, 5.983, 13.088], [9.932, 1.533, 7.581], [9.005, 3.903, 11.711], [9.782, 1.064, 11.399], [4.219, 7.562, 12.216], [4.771, 2.489, 9.103], [2.126, 0.802, 14.284], [5.459, 4.205, 11.131], [3.667, 1.329, 8.727], [2.943, 6.535, 10.081], [2.744, 3.464, 5.653], [8.448, 7.494, 6.879], [10.329, 7.575, 13.031], [2.474, 8.354, 18.804], [3.612, 7.319, 6.61], [1.884, 6.028, 12.596], [7.721, 10.218, 6.141], [0.664, 5.128, 5.961], [2.115, 6.365, 8.658], [6.062, 6.389, 8.348], [9.94, 2.651, 11.944], [2.249, 4.91, 6.202], [8.604, 1.15, 8.434], [9.87, 1.815, 5.977], [3.098, 2.888, 11.084], [10.198, 8.533, 10.516], [8.445, 6.737, 10.188], [9.361, 3.34, 5.64], [0.924, 1.578, 5.512], [7.606, 2.42, 8.25], [9.434, 7.773, 8.157], [8.337, 8.736, 5.839], [9.833, 7.276, 9.583], [4.711, 6.505, 7.488], [2.597, 0.91, 12.716], [7.852, 10.403, 7.754], [8.514, 0.815, 12.542], [9.651, 4.77, 6.383], [9.295, 4.494, 7.956], [0.599, 6.312, 9.306], [6.132, 10.405, 5.796], [3.072, 6.178, 5.553], [7.63, 3.804, 12.647], [4.128, 8.732, 6.023], [7.008, 7.414, 7.573], [8.808, 6.131, 6.049], [6.715, 4.896, 8.338], [2.352, 7.602, 7.619], [10.508, 10.218, 12.432], [8.712, 0.802, 5.398], [1.947, 8.478, 11.701], [2.51, 1.845, 7.708], [8.947, 0.88, 9.988], [6.981, 6.281, 12.093], [9.909, 5.197, 12.028], [8.711, 1.461, 23.224], [8.975, 6.692, 18.983], [7.335, 1.339, 16.657], [6.824, 7.572, 14.707], [6.982, 2.824, 18.144], [8.68, 3.212, 21.27], [1.845, 1.879, 18.753], [5.68, 10.18, 13.596], [1.026, 8.447, 23.298], [4.992, 8.235, 19.619], [4.466, 6.223, 17.417], [10.276, 5.534, 14.577], [4.835, 4.949, 21.754], [8.714, 8.454, 23.234], [8.678, 10.2, 21.278], [1.161, 3.953, 16.339], [5.955, 3.203, 21.458], [3.465, 1.454, 23.236], [8.683, 6.711, 21.268], [4.255, 1.446, 19.638], [0.71, 6.706, 21.468], [8.748, 3.389, 19.114], [0.558, 1.188, 14.597], [3.821, 4.623, 15.311], [3.466, 8.444, 23.224], [7.424, 6.702, 22.85], [2.339, 5.118, 18.733], [10.091, 4.958, 21.755], [1.923, 7.04, 16.208], [7.527, 5.207, 19.073], [7.419, 3.207, 22.85], [3.431, 6.683, 21.276], [8.867, 10.161, 19.09], [3.528, 6.772, 19.214], [10.091, 8.452, 21.767], [3.425, 10.206, 21.279], [3.426, 3.194, 21.27], [3.464, 4.94, 23.23], [10.091, 1.455, 21.762], [1.024, 1.455, 23.292], [1.021, 4.955, 23.288], [7.422, 10.204, 22.858], [2.707, 8.864, 16.419], [4.733, 4.868, 19.675], [0.703, 3.205, 21.472], [2.175, 10.201, 22.868], [6.275, 8.45, 23.282], [0.704, 10.202, 21.484], [3.228, 3.182, 19.227], [2.563, 5.276, 16.699], [6.27, 4.954, 23.279], [2.382, 9.768, 14.707], [8.711, 4.962, 23.221], [5.96, 4.588, 18.011], [5.976, 9.192, 18.122], [6.526, 10.0, 16.277], [4.187, 3.369, 17.456], [2.174, 6.697, 22.861], [5.35, 6.182, 15.229], [1.554, 10.273, 17.381], [4.834, 1.454, 21.76], [9.91, 8.454, 19.62], [6.272, 1.46, 23.283], [9.638, 1.526, 19.642], [6.949, 0.202, 18.811], [4.842, 8.448, 21.757], [2.828, -0.006, 19.032], [5.95, 10.204, 21.474], [9.38, 3.384, 17.176], [2.175, 3.201, 22.859], [5.956, 6.699, 21.459], [9.971, 4.94, 19.624], [6.672, 5.279, 16.311], [5.563, 4.91, 13.7], [4.938, 9.621, 11.685], [7.714, 8.164, 18.258], [5.818, 2.227, 15.463], [2.947, 1.822, 15.242], [10.098, 4.753, 16.27], [9.484, 0.398, 14.063], [9.56, 6.247, 17.071], [6.845, 8.825, 11.212], [4.121, 9.996, 17.613], [9.32, 9.415, 14.911], [8.951, 7.491, 15.156], [6.701, 1.681, 13.411], [9.144, 0.53, 17.333], [5.906, 9.081, 14.901], [0.536, 1.692, 16.87], [5.399, 1.598, 11.58], [4.546, 8.169, 15.611], [4.228, 2.905, 15.706]]}, "run_times": ["melt and quench of 2 cells with the learned potential PET-MAD, 64 runs (164 atoms): 1,967 to 5,320 s each on 4 vCPUs (AMD EPYC, Intel Xeon).", "r²SCAN relaxation, 128 runs (164 atoms): 101 to 835 s each on 16 vCPUs (AMD EPYC, Intel Xeon).", "HSE06 single point, 4 runs (164 atoms): 487 to 615 s each on 16 vCPUs (AMD EPYC)."]}